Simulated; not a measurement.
{"formula": "Sn3BiAs4", "space_group": "Cmmm", "property": "surface energy and work function", "of": {"face": "(0 1 0)", "terminations": ["Sn2As2, with SnBiAs2 at 2.89 Å beneath it as cut", "SnBiAs2, with Sn2As2 at 2.89 Å beneath it as cut"]}, "method": {"name": "r²SCAN+rVV10 on a slab", "program": "dft", "known_error": "In our r²SCAN tests, work functions were 0.2 eV too low on average and up to 0.7 (37 faces of 16 crystals), and five elements' mean surface energies within 21% of measurement; compounds' are untested."}, "notes": ["The surface stress is rough: in our test on one face of a metal, it went from 0.8 to 1.9 N/m with the mesh and the thickness.", "The cut breaks 8.9 Sn–As (2.84 to 2.89 Å) and 3.0 Bi–As (2.94 Å) bonds per nm², for the two new faces together.", "The slab's two sides differ, so its energy and stress are their means, and any pair of numbers is in the order of the terminations.", "The slab is bare and stoichiometric. A learned potential (PET-OMat) chose its cut and starting positions, from which r²SCAN+rVV10 relaxed it, with its middle held. A reconstruction may have been missed, and no other thickness was tried.", "The values leave out spin–orbit coupling."], "values": {"mean_surface_energy_J_per_m2": 0.55, "work_function_eV": [4.45, 4.33], "mean_tensile_surface_stress_averaged_over_directions_N_per_m": 1.0, "outer_atoms_move_out_from_slab_middle_A": [{"As": 0.13, "Sn": -0.11}, {"Bi": -0.02, "As": 0.04, "Sn": -0.12}]}, "structure": {"cell": {"a": 8.199, "b": 11.564, "c": 4.089}, "sites": [["Sn", "2a", 0, 0, 0], ["Sn", "4f", 0.25, 0.25, 0.5], ["Bi", "2b", 0.5, 0, 0], ["As", "4h", 0.241, 0, 0.5], ["As", "4i", 0, 0.2458, 0]], "relaxed_in": "r²SCAN+rVV10", "starting_structure": "a calculated one from the Alexandria database", "slab": {"atoms": 24, "thickness_A": 17.3, "surface_cell": {"a": 4.09, "b": 8.2, "gamma": 90.0}}}, "ground_state": {"method": "r²SCAN+rVV10", "program": "dft", "energy_above_hull_meV_per_atom": 29, "magnetic_order": "none"}, "run_times": {"this_property": ["The learned potential PET-OMat, first guess at the structure, which DFT may not use (8 atoms): 10 s on 4 vCPUs (AMD EPYC).", "The learned potential PET-OMat, screening and relaxations of candidate slabs, 3 runs (at most 112 atoms): from 33 s (1 face) to 2.9 min (13 faces) on 16 vCPUs (AMD EPYC), summing to 4.1 min.", "r²SCAN+rVV10 relaxation in a fixed cell, 4 runs (cell with vacuum): from 74 s (16 atoms, 54 k-points, 9 steps) to 2.6 min (32 atoms, 30 k-points, 5 steps) on 16 vCPUs (Intel Xeon), summing to 6.7 min.", "r²SCAN+rVV10 single point, 8 runs: from 29 s (8 atoms, 1,120 k-points) to 1.8 min (24 atoms, 98 k-points, cell with vacuum) on 16 vCPUs, summing to 8.0 min.", "Together these used 5.0 vCPU-hours.", "These runs were for 4 cuts of its faces together."]}}